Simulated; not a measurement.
{"film": "amorphous LaAlO₃", "guest": "Al", "method": "Plane-wave PAW DFT in our DFT code, at Γ, in fixed periodic cells with one added atom of the guest. Many starts were proposed by a learned potential, and r²SCAN found every structure here, with a cutoff of 330 eV, coarse grids and a held total spin. Energies are single points at those structures, with a free spin and the program's search for lower electronic states, in r²SCAN, r²SCAN+rVV10 and PBEsol at 570 eV, and in HSE06 and DD-PBE0 at 510 eV. (The cutoffs are smooth, and the program's warnings quote their upper ends, 10% higher.) Another method may prefer another site, spin or path than r²SCAN's. DD-PBE0 is PBE0 with 1/ε∞ of exact exchange, here 0.29. A full shell with a wide gap was tested for a magnetic state only in r²SCAN. There is no spin–orbit coupling, and no thermal or zero-point term. A cell's highest filled and lowest empty Kohn–Sham levels are given where they lie at the guest, shifted for its images, which can put them outside the gap.", "cells": "The film is modelled by 6 periodic cells, with no surface, which were chosen from 8 for a low energy and a wide gap. First the learned potential PET-MAD-S 1.6 quenched them from the melt at a median rate of about 60 K/ps, with springs to keep hot anions from pairing. r²SCAN, in an earlier build of our DFT code, then aged each by keeping whichever of over 100 local disturbances lowered it, and r²SCAN+rVV10 relaxed it to zero stress. This record uses 2 of them.", "check_against_measurements": "We found no measured energy of solution or charge level to check these against. Ten ions' bonds in silica, two silicate glasses and As₂Se₃ were a mean of 3.7% from those in X-ray absorption, and mostly too long, which missed our mark of 3%. The measured ions have compensating charges nearby, which these lack, and six are in a glass of another composition.", "known_errors": "Cells scatter by a median 0.14 eV, and in 10 trials another seed's first search moved the stablest energy by a mean of 0.15 eV (each about 6% of a typical one), and at worst by 0.65 eV. In cells four times as large, 9 energies at charge +1 moved by a mean of 0.02 eV (about 1%), 16 at +2 by 0.10 eV (2%), and 10 at higher charges by 0.25 eV (5%), and at worst by 0.53 eV. About a tenth of charged sites have a potential that is centred away from the guest, and can be further off. VASP's r²SCAN, at the same structures, differed from 21 energies of solution by a mean of 0.04 eV (1.5%). A search twice as hard found a site over 0.1 eV lower for 16 of 81 charges, and ended that much higher for 3. Real films have rarer and deeper sites, and other defects, than a few small cells do, and their density may differ.", "film_alone": {"atoms_in_a_cell": {"Al": 21, "La": 21, "O": 63}, "density_g_per_cm3": 4.99, "r²SCAN_permittivity_at_Γ_as_a_median_of_three_cells": {"static": 16.14, "optical": 3.48}, "gap_at_Γ_eV": {"r²SCAN": 4.15, "r²SCAN+rVV10": 4.06, "PBEsol": 3.61, "HSE06": 5.2, "DD-PBE0": 6.3}}, "definitions": "An energy of solution is that of moving one atom from its own crystal (fcc Al, relaxed in each semilocal method on a dense mesh), or from the vacuum, to the lowest site found in a cell. Any electrons go to or from the middle of that method's gap. A real contact sets another Fermi level, and each eV higher adds the charge × 1 eV, so a negative energy needn't mean that the metal dissolves. A charge is the whole cell's, and needn't be the guest's oxidation state. Its images are corrected by Kumagai and Oba's scheme. Charges from 0 to +3 were tried. A learned potential relaxed over 100 starts in a cell, in its voids and its bonds, and at each charge r²SCAN relaxed the lowest few and some others. In cell 1 r²SCAN also started from low sites found there for Mn, Li and Ga. In cell 2 r²SCAN also started from low sites found there for Co, Ta and Ir. The guest replaces no atom, so a slow reaction with the film could end lower. A charge has values only if r²SCAN leaves no loose electron, hole or spin in the film in at least half of the cells, though the film's own bonds may take up or give a pair of electrons. A level under 0 or over the gap lies in a band. Two of the film's atoms count as bonded up to 0.33 Å over their covalent radii's sum, unless both are Si, Ge, B or P and they share two or more N, O or C neighbours. A bond is listed as broken or made only if their distance also changes by over 0.5 Å, and a metal's contacts with metals, Si or Ge aren't listed.", "stablest_charge_at_mid-gap": {"r²SCAN": "+3", "r²SCAN+rVV10": "+3", "PBEsol": "+3", "HSE06": "+3", "DD-PBE0": "+3"}, "its_mean_energy_of_solution_eV": {"from_its_crystal": {"r²SCAN": -3.53, "r²SCAN+rVV10": -3.73, "PBEsol": -3.25}, "from_the_free_atom": {"r²SCAN": -7.12, "r²SCAN+rVV10": -7.47, "PBEsol": -7.05, "HSE06": -7.45, "DD-PBE0": -7.75}}, "references'_moments_μB": {"the_free_atom": 1.0}, "mean_charge_levels_over_the_valence_edge_eV": {"r²SCAN": {"+3/+1": 3.61}, "r²SCAN+rVV10": {"+3/+1": 3.56}, "PBEsol": {"+3/+1": 3.22}, "HSE06": {"+3/+1": 4.37}, "DD-PBE0": {"+3/+1": 5.01}}, "methods_agree_on": {"the_stablest_charge": true, "the_sign_from_its_crystal": true, "the_sign_from_the_free_atom": true}, "by_charge": {"+1": {"mean_from_its_crystal_eV": {"r²SCAN": -0.47, "r²SCAN+rVV10": -0.68, "PBEsol": -0.41}, "mean_from_the_free_atom_eV": {"r²SCAN": -4.06, "r²SCAN+rVV10": -4.41, "PBEsol": -4.22, "HSE06": -3.91, "DD-PBE0": -4.04}, "r²SCAN_lowest_sites": {"cell 1": {"from_its_crystal_eV": -0.14, "charge_correction_in_that_eV": 0.06, "film's_bonds_changed": {"broken": {"Al–O": 1, "La–O": 8}, "made": {"La–O": 12}}, "neighbours_Å": "O 1.77, O 1.80, La 3.48", "guest's_Bader_charge_e": 1.21, "cell's_moment_μB": 0, "highest_filled_level": {"over_the_film's_valence_edge_eV": 1.82, "share_on_the_guest": 0.49}, "atoms_within_3.6_Å_of_the_guest_xyz": "O -0.86 -1.20 -0.99; O -0.21 -0.36 1.75; Al 1.42 -0.89 2.18; O 1.92 -1.82 0.81; O -1.32 1.68 -2.27; O -1.24 2.57 1.34; O 2.43 0.55 2.07; O -3.22 0.50 -0.09; Al -1.80 -2.65 -0.66; La 0.64 -0.93 -3.12; La 3.38 -0.11 -0.24; La 0.92 2.88 1.72; O 1.77 1.59 -2.70"}, "cell 2": {"from_its_crystal_eV": -0.8, "charge_correction_in_that_eV": 0.11, "film's_bonds_changed": {"broken": {"Al–O": 1, "La–O": 6}, "made": {"Al–O": 1, "La–O": 8}}, "neighbours_Å": "O 1.74, O 1.81, O 1.82, Al 2.60", "cell's_moment_μB": 0, "highest_filled_level": {"over_the_film's_valence_edge_eV": 1.21, "share_on_the_guest": 0.27}, "atoms_within_3.6_Å_of_the_guest_xyz": "O -0.50 -1.51 0.69; O -1.28 1.09 0.67; O 1.66 0.64 0.39; Al -0.04 -0.72 -2.50; Al 2.69 -0.58 1.22; Al -1.34 1.17 2.44; O 0.30 -2.39 -1.97; La -2.03 2.01 -1.47; O 1.76 -1.43 2.44; La 2.42 1.39 -1.96; La -2.77 -1.93 1.02; O 0.02 2.20 2.77"}}}, "+3": {"mean_from_its_crystal_eV": {"r²SCAN": -3.53, "r²SCAN+rVV10": -3.73, "PBEsol": -3.25}, "mean_from_the_free_atom_eV": {"r²SCAN": -7.12, "r²SCAN+rVV10": -7.47, "PBEsol": -7.05, "HSE06": -7.45, "DD-PBE0": -7.75}, "r²SCAN_lowest_sites": {"cell 1": {"from_its_crystal_eV": -3.24, "charge_correction_in_that_eV": 0.66, "film's_bonds_changed": {"broken": {"Al–O": 3, "La–O": 18}, "made": {"La–O": 21}}, "neighbours_Å": "O 1.71, O 1.71, O 1.76, O 1.84", "guest's_Bader_charge_e": 2.57, "cell's_moment_μB": 0, "atoms_within_3.6_Å_of_the_guest_xyz": "O -1.05 -0.66 -1.18; O 0.79 1.36 -0.68; O -0.33 0.32 1.70; O 1.37 -1.12 0.52; Al 1.30 -0.27 2.11; Al -2.09 -2.02 -0.83; Al 0.21 2.58 -1.78; O 2.39 1.05 1.83; O 2.38 -0.37 -2.28; La 3.26 0.60 -0.47; La 0.25 -0.19 -3.39; Al 2.34 -2.50 -0.06; La -2.65 0.05 2.29; O -1.32 2.20 -2.46; O -2.87 -1.98 0.77"}, "cell 2": {"from_its_crystal_eV": -3.83, "charge_correction_in_that_eV": 0.8, "film's_bonds_changed": {"broken": {"La–O": 20}, "made": {"La–O": 13}}, "neighbours_Å": "O 1.75, O 1.76, O 1.77, O 1.79", "guest's_Bader_charge_e": 2.57, "cell's_moment_μB": 0, "atoms_within_3.6_Å_of_the_guest_xyz": "O -0.88 -1.48 0.33; O 1.73 -0.16 -0.33; O -0.04 1.28 1.23; O -0.43 0.63 -1.62; Al -1.67 1.24 1.85; O -2.68 0.96 0.46; Al 2.74 -0.85 0.89; Al -0.24 -0.46 -2.99; O 1.65 -1.53 2.08; O 0.24 -2.09 -2.55; La 2.23 1.50 -1.97; La -3.23 -1.29 0.62; La 0.43 -3.42 0.90; La -2.56 1.90 -1.63"}}}}, "charges_with_no_value": {"0": "In r²SCAN an electron lies in the film, away from the guest, in most or all of the cells.", "+2": "In r²SCAN an electron lies in the film, away from the guest, in most or all of the cells."}, "run_times": ["the guest's starting places, by geometry alone, 2 runs: 5 s each on 4 vCPUs (AMD EPYC).", "relaxations with a learned potential, and not DFT, 16 runs (106 atoms): 7 to 18 s each on one shared H100.", "relaxations at each charge, in r²SCAN at the searches' cutoff, in our DFT code, 2 runs (106 atoms): 1,629 to 2,287 s each on 8 vCPUs (Intel Xeon).", "relaxations at each charge, in r²SCAN at the searches' cutoff, in our DFT code, 6 runs (106 atoms): 55 to 423 s each on 4 vCPUs (AMD EPYC, AMD EPYC 9755).", "relaxations of the film with the guest taken out, in r²SCAN at the searches' cutoff, in our DFT code, 4 runs (105 atoms): 400 to 512 s each on 4 vCPUs (AMD EPYC 9755, AMD EPYC 9845).", "single points in r²SCAN, with the search for lower states, in our DFT code, 4 runs (105 atoms): 57 to 172 s each on 8 vCPUs (AMD EPYC 9755).", "single points in r²SCAN, then r²SCAN+rVV10, then PBEsol, with the search for lower states, in our DFT code, 6 runs (105 to 106 atoms): 85 to 161 s each on 8 vCPUs (AMD EPYC, AMD EPYC 9755, Intel Xeon).", "single points in HSE06, then DD-PBE0, with the search for lower states, in our DFT code, 4 runs (105 to 106 atoms): 16 to 19 s each on one H200.", "single points in HSE06, then DD-PBE0, with the search for lower states, in our DFT code, 2 runs (106 atoms): 16 to 24 s each on one H100.", "the free atom in r²SCAN, in our DFT code (1 atoms): 227 s on 8 vCPUs (AMD EPYC).", "the free atom in r²SCAN+rVV10, in our DFT code (1 atoms): 298 s on 8 vCPUs (AMD EPYC).", "the free atom in PBEsol, in our DFT code (1 atoms): 52 s on 8 vCPUs (AMD EPYC).", "the free atom in HSE06, in our DFT code (1 atoms): 107 s on 8 vCPUs (AMD EPYC).", "the free atom in DD-PBE0, in our DFT code (1 atoms): 121 s on 8 vCPUs (AMD EPYC).", "the guest's own crystal, relaxed in r²SCAN, in our DFT code (1 atoms): 9 s on 8 vCPUs (AMD EPYC).", "the guest's own crystal, relaxed in r²SCAN+rVV10, in our DFT code (1 atoms): 8 s on 8 vCPUs (AMD EPYC).", "the guest's own crystal, relaxed in PBEsol, in our DFT code (1 atoms): 6 s on 8 vCPUs (AMD EPYC)."]}